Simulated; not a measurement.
{"formula": "Ni5Cu", "space_group": "Amm2", "property": "plasma frequency and Fermi velocity", "method": {"name": "r²SCAN", "program": "The DFT code and BoltzTraP2 26.3.1", "known_error": "In our tests on 28 metals, its plasma frequencies missed the measured ones by 13% in the median and were mostly too high, most of all in the magnets Fe and FeSn, at 1.7 and 2.6 times the measured."}, "notes": ["BoltzTraP2 interpolated the bands from 545 irreducible k-points. The sums over the Fermi surface are at 300 K, without spin–orbit coupling. The plasma frequency is Drude's, unscreened. All electrons are taken to have one mean free path λ, which isn't calculated. Correlations that make electrons heavier are left out.", "These are the figures of the magnetic order that is given, and can change much with that order.", "The remaining notes are on the crystal's structure and ground state.", "r²SCAN can give a metal moments that are too large, or that the real one lacks, and can choose the wrong order."], "caution": "The crystal's structure or ground state is in some doubt; see the notes after the results.", "values": {"plasma_frequency_eV": 6.09, "rms_fermi_velocity_1e5_m_per_s": 3.51, "resistivity_times_mean_free_path_1e-16_ohm_m2": 6.58, "lowest_plasma_frequency_eV": 5.73, "highest_plasma_frequency_eV": 6.73, "resistivity_times_mean_free_path_along_best_axis_1e-16_ohm_m2": 5.02, "resistivity_times_mean_free_path_along_worst_axis_1e-16_ohm_m2": 8.73, "spin_polarisation_of_current_percent": 56}, "structure": {"cell": {"a": 4.06, "b": 2.463, "c": 12.816}, "sites": [["Ni", "2a", 0, 0, 0], ["Ni", "2a", 0, 0, 0.3316], ["Ni", "2a", 0, 0, 0.6646], ["Ni", "2b", 0.5, 0, 0.1125], ["Ni", "2b", 0.5, 0, 0.7748], ["Cu", "2b", 0.5, 0, 0.4432]], "relaxed_in": "r²SCAN", "starting_structure": "a calculated one from the Alexandria database"}, "ground_state": {"method": "r²SCAN", "program": "dft", "energy_above_hull_meV_per_atom": 62, "magnetic_order": "ferromagnetic"}, "notes_on_the_results": {"notes": ["The plasma frequency is 6.73 eV along b, 5.75 along a and 5.73 along c, with a root mean square of 6.09.", "The resistivity times λ is 5.02 × 10⁻¹⁶ Ω m² along b, 7.04 along a and 8.73 along c, with a harmonic mean of 6.58.", "The mean plasma frequency is 5.38 eV for the majority spin and 2.84 eV for the minority spin, which add in squares. In these sums the two spins have 0.15 and 1.08 states per eV and atom, with root-mean-square velocities of 8.87 and 1.75 × 10⁵ m/s. With one relaxation time, the current's spin polarisation is 56%, in favour of the majority spin.", "The remaining notes are on the crystal's structure and ground state.", "Another structure of this formula, one from Alexandria in space group P4/mmm, lies 38 meV per atom below the crystal."]}, "run_times": {"this_property": ["r²SCAN single point with band energies, 3 runs (6 atoms, 1,280 k-points, spin-polarised): from 39 s (bands at 212 k-points) to 2.8 min (bands at 320 k-points) on 16 vCPUs (Intel Xeon), summing to 4.3 min.", "BoltzTraP2, band interpolation and Boltzmann transport, 2 runs (6 atoms, 17 bands): 39 s (545 irreducible k-points) and 51 s (212 irreducible k-points) on 4 vCPUs (Intel Xeon).", "Together these used 74 vCPU-minutes."]}}